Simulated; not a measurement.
{"formula": "Ba2Cu3O6", "space_group": "P2/m", "property": "relaxed structure and formation energy", "method": {"name": "r²SCAN", "program": "dft", "known_error": "On oxides and halides in our tests, it missed measured formation enthalpies by 0.07 eV per atom and volumes by 1% on average. Its competing phases and elements may have used any of our builds. Put on one zero, their energies agreed within 0.13 meV per atom in nine of ten, but about one magnetic run in fifty ended in another state."}, "notes": ["The hull is built from a list of measured and predicted phases of these elements, in the same method. Most of those were relaxed by a learned potential and then loosely by DFT, which in a few left the potential's cell as it was.", "In our tests the cohesive energies of 22 transition metals missed by 0.4 eV per atom on average, and a compound carries its elements' errors in proportion.", "A label such as Ba1 counts that element's sites, in the structure's order.", "The formation energy is relative to bcc Ba, fcc Cu and O₂ molecules.", "r²SCAN can choose the wrong magnetic order, or give one to a crystal that really has none."], "caution": "Some of these results are doubtful; see the notes after them.", "values": {"formation_energy_eV_per_atom": -1.609, "energy_above_hull_meV_per_atom": 0, "cohesive_energy_eV_per_atom": 4.59, "band_gap_eV": 0.16, "gap_is_direct": false, "least_direct_gap_eV": 0.19, "density_g_per_cm3": 5.39, "volume_Å3_per_atom": 15.71, "magnetic_order": "antiferromagnetic", "kind_of_order_is_decided_in_this_method": true, "net_moment_μB_per_formula_unit": 0.0, "dimensions_of_bonding": 3, "is_polar": false, "nearest_neighbours_Å": {"Cu–O": 1.81, "Ba–O": 2.64}, "neighbours": {"Ba1": "8 O (2 at 2.64, 2 at 2.65 and 4 at 3.05 Å) [distorted BaO₈ cube]", "Ba2 and Ba3": "8 O at 2.65 to 2.89 Å [distorted BaO₈ cube]", "Ba4": "8 O at 2.64 to 3.10 Å [distorted BaO₈ cube]", "Cu1 and Cu2": "4 O at 1.90 to 1.94 Å [CuO₄ square, angles 82 to 98°]", "Cu3 and Cu4": "4 O at 1.81 to 1.84 Å [CuO₄ square, angles 83 to 94°]", "O1, O2, O4 and O6": "2 Cu at 1.82 to 1.94 Å (94° apart) and 3 Ba at 2.64 to 3.10 Å", "O3 and O5": "2 Cu at 1.81 to 1.90 Å (96 to 97° apart) and 2 Ba at 2.65 to 2.70 Å"}, "shortest_distances_of_other_pairs_Å": {"Cu–Cu": 2.7, "Ba–Cu": 3.35, "Ba–Ba": 3.63}, "lowest_mixture_of_other_formulas": [{"formula": "BaCu2O4", "space_group": "Cmmm", "share_of_atoms": 0.636, "formation_energy_eV_per_atom": -1.446, "structure_is_from": "our own calculations"}, {"formula": "BaCuO2", "space_group": "Cmcm", "share_of_atoms": 0.364, "formation_energy_eV_per_atom": -1.864, "structure_is_from": "the Materials Project"}], "energy_above_that_mixture_meV_per_atom": -11}, "structure": {"cell": {"a": 8.202, "b": 7.403, "c": 12.619, "beta": 115.54}, "sites": [["Ba", "2m", 0.0965, 0, 0.2472], ["Ba", "2m", 0.4594, 0, 0.7503], ["Ba", "2n", 0.2007, 0.5, 0.7465], ["Ba", "2n", 0.2386, 0.5, 0.2492], ["Cu", "2i", 0, 0.2497, 0], ["Cu", "2k", 0, 0.2555, 0.5], ["Cu", "4o", 0.3354, 0.248, 0.5], ["Cu", "4o", 0.3337, 0.2516, 0.0003], ["O", "4o", 0.1034, 0.2695, 0.3877], ["O", "4o", 0.1002, 0.2641, 0.8886], ["O", "4o", 0.2472, 0.2548, 0.6088], ["O", "4o", 0.248, 0.2348, 0.1119], ["O", "4o", 0.4287, 0.2528, 0.8932], ["O", "4o", 0.4274, 0.2302, 0.3908]], "relaxed_in": "r²SCAN", "before_relaxation": {"source": "a calculated one from the Materials Project", "space_group": "P2/m", "cell": {"a": 8.272, "b": 7.593, "c": 12.173, "beta": 109.56}, "sites": [["Ba", "2m", 0.0919, 0, 0.2417], ["Ba", "2m", 0.4354, 0, 0.7423], ["Ba", "2n", 0.1753, 0.5, 0.7512], ["Ba", "2n", 0.3184, 0.5, 0.2522], ["Cu", "2i", 0, 0.246, 0], ["Cu", "2k", 0, 0.253, 0.5], ["Cu", "4o", 0.332, 0.2471, 0.4985], ["Cu", "4o", 0.3345, 0.2507, 0.0003], ["O", "4o", 0.1111, 0.2667, 0.3875], ["O", "4o", 0.1127, 0.249, 0.8898], ["O", "4o", 0.2213, 0.2479, 0.6095], ["O", "4o", 0.2218, 0.2308, 0.1109], ["O", "4o", 0.4449, 0.2657, 0.8884], ["O", "4o", 0.4468, 0.2318, 0.3893]]}}, "notes_on_the_results": {"notes": ["DFT reaches this structure both by itself and after a learned potential has taken the relaxation's first steps. No distortion of lower symmetry was looked for, except any that an order of spins or orbitals brings, so the crystal may be unstable against one.", "The crystal's relaxation moved far from the starting structure.", "Through their 8 O, Ba1 and Ba4 each share faces with 3 Ba, edges with 2 Ba and 4 Cu, and corners with 8 Cu. Through their 8 O, Ba2 and Ba3 each share a face with 1 Ba, edges with 4 Ba and 4 Cu, and corners with 8 Cu. Through its 4 O, Cu1 shares edges with 4 Ba and 2 Cu, and corners with 4 Ba. Through their 4 O, Cu2 and Cu4 each share edges with 2 Ba and 2 Cu, and corners with 6 Ba. Through its 4 O, Cu3 shares edges with 3 Ba and 2 Cu, and corners with 5 Ba.", "Learned potentials relaxed some other structures of this formula and put them higher, and DFT didn't calculate them. The nearest are in space groups Fmmm and C2, and are estimated to lie about 65 and 135 meV per atom higher.", "The relaxed crystal is itself among the listed phases, one from the Materials Project, and the Materials Project or the COD lists a sample in its space group.", "The band gap is indirect, from Γ to the zone-boundary point k = (0, 0.5, 0). The least direct gap lies at the zone-boundary point k = (0, 0.5, 0). Here k is in the reciprocal axes of the conventional cell.", "Without a U, the gap in r²SCAN of a compound with moments on an open d shell can be several times too narrow."]}, "run_times": {"relaxation_and_ground_state": ["The learned potential PET-MAD, first guess at the structure, which DFT may not use (44 atoms): 19 s on 4 vCPUs (AMD EPYC).", "r²SCAN single point, 24 runs: from 19 s (44 atoms, 12 k-points, spin-polarised) to 2.9 min (44 atoms, 144 k-points, spin-polarised) on 16 vCPUs (AMD EPYC), summing to 21 min.", "r²SCAN relaxation, 4 runs (44 atoms): from 26 s (24 k-points, spin-polarised, 2 steps) to 4.3 min (60 k-points, spin-polarised, 13 steps) on 16 vCPUs (AMD EPYC), summing to 6.8 min.", "r²SCAN single point with band energies, 2 runs (44 atoms, 60 k-points, spin-polarised): 1.8 min (bands at 16 k-points) and 3.9 min (bands at 93 k-points) on 16 vCPUs (AMD EPYC).", "Together these used 9.0 vCPU-hours."]}}